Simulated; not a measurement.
{"material": "Si₀.₇₅Ge₀.₂₅/Si₀.₈₇₅Sn₀.₁₂₅ on Si(110)", "family": "junctions of silicon, germanium and tin", "design": {"substrate": "Si", "face": "110", "first": "Si0.75Ge0.25", "second": "Si0.875Sn0.125"}, "junction": "Si₀.₇₅Ge₀.₂₅/Si₀.₈₇₅Sn₀.₁₂₅ on Si(110)", "substrate": "Si", "face": "110", "method": "VASP. Each layer is strained to the substrate's lattice and relaxed in r²SCAN+rVV10. Its band edges are HSE06's, plus the shift that spin–orbit coupling gives the valence edge in r²SCAN. A superlattice of the two, relaxed in r²SCAN, lines them up. An alloy's conduction edge is the centre of its lowest unfolded valley. Its valence edge comes from the centre of its cell's three top levels, split again by the standard three-band formula, with its parents' calculated splitting under this strain and the cell's own strength of spin–orbit coupling.", "check_against_measurements": {"summary": "Against 19 measured junctions on (001), the barrier for holes missed by 0.10 eV on average, which passed narrowly. Most were measured by only one laboratory each, 17 have pure silicon as one side, and only three differ in tin, by up to 10%. The four barriers for electrons all join silicon to alloys with at most 35% germanium, so those in germanium-rich or tin alloys are unchecked, as are junctions of germanium with its tin alloys, the (110) face and the gaps.", "properties": {"barrier for holes": {"bar": "met", "least_change_taken_as_resolved": "0.2 eV"}, "barrier for electrons": {"bar": "missed, with only four measured junctions against the six needed, though those were 0.05 eV off on average", "least_change_taken_as_resolved": "0.2 eV"}}}, "limits": "The atoms are at rest and the interfaces abrupt. Each layer is taken as coherent and uniform, whether or not it could be grown so. This method's gaps are mostly too small, by up to about 0.3 eV in cubic III–V compounds, 0.5 in cubic II–VI ones and 0.9 in ZnO, so it can close a narrow gap that is really open. Against the centre of the top levels in cells of 256 atoms, in r²SCAN without spin–orbit coupling, an alloy's valence edge was mostly within 0.04 eV, but up to 0.12 too low in alloys of very unlike anions, whose highest, partly localised level lay up to 0.18 above it. The small cell also mixes the valleys, so the conduction edge can lie 0.3 eV above the cell's lowest level, and is then uncertain by about 0.1.", "definition": "A barrier is the step in energy that a carrier meets in passing from the first layer into the second, as the mean of the superlattice's two interfaces. For electrons it is the second layer's conduction edge less the first's, and for holes the first layer's valence edge less the second's.", "barriers_eV": {"HSE06": {"electrons": -0.281, "holes": -0.246}, "HSE06 with spin–orbit coupling": {"electrons": -0.281, "holes": -0.256}}, "alignment_as_calculated": "of type I, with both carriers in the second layer", "first_layer": {"material": "Si0.75Ge0.25", "cell": "one special quasirandom structure of 32 atoms", "unstrained_a_by_Vegards_law_A": 5.486, "mean_strain_in_plane_percent": -0.98, "strain_along_growth_axis_percent": 0.31, "mean_tensile_stress_in_plane_GPa": -1.9, "mean_bond_lengths_A": {"Ge–Ge": 2.415, "Si–Ge": 2.379, "Si–Si": 2.346}, "band_gap_eV": {"HSE06": 0.936, "HSE06 with spin–orbit coupling": 0.907}, "HSE06_valleys_above_conduction_edge_eV": {"Δ": [0.09, 0.09, 0.0], "X": [0.18, 0.21, 0.06], "L": [0.98, 0.99, 0.82, 0.83], "Γ": [2.1]}, "splitting_of_top_two_valence_bands_from_its_parents_under_this_strain_eV": 0.058, "small_cells_own_highest_level_above_the_valence_edge_eV": -0.004, "structure_before_relaxing": {"cell_A": [[7.682, 0.0, 0.0], [0.0, 10.864, 0.0], [0.0, 0.0, 7.805]], "symbols": ["Si", "Si", "Si", "Ge", "Si", "Si", "Si", "Si", "Ge", "Si", "Si", "Si", "Ge", "Si", "Si", "Si", "Si", "Si", "Si", "Si", "Si", "Ge", "Ge", "Si", "Ge", "Si", "Ge", "Si", "Si", "Ge", "Si", "Si"], "positions_A": [[0.0, 0.0, 0.976], [0.0, 1.358, 2.927], [1.92, 2.716, 2.927], [1.92, 4.074, 0.976], [0.0, 0.0, 4.878], [0.0, 1.358, 6.829], [1.92, 2.716, 6.829], [1.92, 4.074, 4.878], [0.0, 5.432, 0.976], [0.0, 6.79, 2.927], [1.92, 8.148, 2.927], [1.92, 9.506, 0.976], [0.0, 5.432, 4.878], [0.0, 6.79, 6.829], [1.92, 8.148, 6.829], [1.92, 9.506, 4.878], [3.841, 0.0, 0.976], [3.841, 1.358, 2.927], [5.762, 2.716, 2.927], [5.762, 4.074, 0.976], [3.841, 0.0, 4.878], [3.841, 1.358, 6.829], [5.762, 2.716, 6.829], [5.762, 4.074, 4.878], [3.841, 5.432, 0.976], [3.841, 6.79, 2.927], [5.762, 8.148, 2.927], [5.762, 9.506, 0.976], [3.841, 5.432, 4.878], [3.841, 6.79, 6.829], [5.762, 8.148, 6.829], [5.762, 9.506, 4.878]]}, "structure_after_relaxing": {"cell_A": [[7.682, 0.0, 0.0], [0.0, 10.864, 0.0], [0.0, 0.0, 7.782]], "symbols": ["Si", "Si", "Si", "Ge", "Si", "Si", "Si", "Si", "Ge", "Si", "Si", "Si", "Ge", "Si", "Si", "Si", "Si", "Si", "Si", "Si", "Si", "Ge", "Ge", "Si", "Ge", "Si", "Ge", "Si", "Si", "Ge", "Si", "Si"], "positions_A": [[0.008, 0.01, 0.976], [-0.003, 1.342, 2.925], [1.92, 2.678, 2.946], [1.912, 4.02, 0.976], [0.003, 0.006, 4.86], [0.022, 1.331, 6.802], [1.9, 2.704, 6.78], [1.935, 4.045, 4.859], [-0.018, 5.465, 0.977], [0.024, 6.815, 2.923], [1.92, 8.163, 2.923], [1.918, 9.501, 0.983], [0.006, 5.444, 4.86], [-0.002, 6.831, 6.805], [1.902, 8.186, 6.807], [1.914, 9.506, 4.855], [3.835, -0.015, 0.996], [3.845, 1.337, 2.922], [5.763, 2.7, 2.922], [5.768, 4.052, 1.004], [3.839, -0.021, 4.841], [3.817, 1.322, 6.806], [5.782, 2.73, 6.806], [5.745, 4.071, 4.832], [3.857, 5.437, 0.999], [3.817, 6.795, 2.946], [5.762, 8.168, 2.926], [5.765, 9.527, 0.957], [3.834, 5.415, 4.839], [3.844, 6.809, 6.78], [5.781, 8.193, 6.804], [5.769, 9.531, 4.882]]}}, "second_layer": {"material": "Si0.875Sn0.125", "cell": "one special quasirandom structure of 32 atoms", "unstrained_a_by_Vegards_law_A": 5.569, "mean_strain_in_plane_percent": -2.46, "strain_along_growth_axis_percent": 1.38, "mean_tensile_stress_in_plane_GPa": -4.9, "mean_bond_lengths_A": {"Si–Si": 2.345, "Si–Sn": 2.512, "Sn–Sn": 2.663}, "band_gap_eV": {"HSE06": 0.409, "HSE06 with spin–orbit coupling": 0.37}, "HSE06_valleys_above_conduction_edge_eV": {"X": [0.43, 0.47, 0.0], "Δ": [0.39, 0.39, 0.04], "L": [1.49, 1.46, 1.02, 1.01], "Γ": [2.04]}, "splitting_of_top_two_valence_bands_from_its_parents_under_this_strain_eV": 0.118, "small_cells_own_highest_level_above_the_valence_edge_eV": 0.075, "structure_before_relaxing": {"cell_A": [[7.682, 0.0, 0.0], [0.0, 10.864, 0.0], [0.0, 0.0, 7.994]], "symbols": ["Si", "Si", "Si", "Si", "Si", "Si", "Si", "Sn", "Si", "Si", "Si", "Si", "Si", "Sn", "Si", "Sn", "Si", "Si", "Si", "Si", "Si", "Si", "Si", "Si", "Si", "Si", "Si", "Si", "Si", "Si", "Sn", "Si"], "positions_A": [[0.0, 0.0, 0.999], [0.0, 1.358, 2.998], [1.92, 2.716, 2.998], [1.92, 4.074, 0.999], [0.0, 0.0, 4.996], [0.0, 1.358, 6.995], [1.92, 2.716, 6.995], [1.92, 4.074, 4.996], [0.0, 5.432, 0.999], [0.0, 6.79, 2.998], [1.92, 8.148, 2.998], [1.92, 9.506, 0.999], [0.0, 5.432, 4.996], [0.0, 6.79, 6.995], [1.92, 8.148, 6.995], [1.92, 9.506, 4.996], [3.841, 0.0, 0.999], [3.841, 1.358, 2.998], [5.762, 2.716, 2.998], [5.762, 4.074, 0.999], [3.841, 0.0, 4.996], [3.841, 1.358, 6.995], [5.762, 2.716, 6.995], [5.762, 4.074, 4.996], [3.841, 5.432, 0.999], [3.841, 6.79, 2.998], [5.762, 8.148, 2.998], [5.762, 9.506, 0.999], [3.841, 5.432, 4.996], [3.841, 6.79, 6.995], [5.762, 8.148, 6.995], [5.762, 9.506, 4.996]]}, "structure_after_relaxing": {"cell_A": [[7.682, 0.0, 0.0], [0.0, 10.864, 0.0], [0.0, 0.0, 7.984]], "symbols": ["Si", "Si", "Si", "Si", "Si", "Si", "Si", "Sn", "Si", "Si", "Si", "Si", "Si", "Sn", "Si", "Sn", "Si", "Si", "Si", "Si", "Si", "Si", "Si", "Si", "Si", "Si", "Si", "Si", "Si", "Si", "Sn", "Si"], "positions_A": [[0.003, 0.015, 1.02], [-0.017, 1.376, 2.958], [1.936, 2.617, 2.87], [1.938, 4.015, 1.033], [-0.075, 0.144, 4.97], [-0.04, 1.345, 7.024], [1.916, 2.635, 7.109], [1.933, 3.996, 4.96], [-0.016, 5.291, 1.137], [-0.04, 6.779, 2.944], [1.921, 8.061, 2.877], [1.946, 9.514, 1.027], [-0.111, 5.425, 4.84], [0.061, 6.659, 7.018], [2.043, 8.148, 7.122], [1.938, 9.488, 4.981], [3.853, 0.037, 1.038], [3.852, 1.364, 2.962], [5.734, 2.727, 2.978], [5.738, 4.017, 1.02], [3.923, 0.165, 4.96], [3.877, 1.349, 7.026], [5.76, 2.758, 7.004], [5.728, 4.042, 4.968], [3.853, 5.391, 1.023], [3.873, 6.776, 2.962], [5.755, 8.19, 2.967], [5.757, 9.608, 1.132], [3.926, 5.523, 4.979], [3.798, 6.68, 7.03], [5.666, 8.325, 6.98], [5.753, 9.636, 4.834]]}}, "superlattice_before_relaxing": {"cell_A": [[7.682, 0.0, 0.0], [0.0, 10.864, 0.0], [0.0, 0.0, 31.534]], "symbols": ["Si", "Si", "Si", "Ge", "Si", "Si", "Si", "Si", "Ge", "Si", "Si", "Si", "Ge", "Si", "Si", "Si", "Si", "Si", "Si", "Si", "Si", "Ge", "Ge", "Si", "Ge", "Si", "Ge", "Si", "Si", "Ge", "Si", "Si", "Si", "Si", "Si", "Ge", "Si", "Si", "Si", "Si", "Ge", "Si", "Si", "Si", "Ge", "Si", "Si", "Si", "Si", "Si", "Si", "Si", "Si", "Ge", "Ge", "Si", "Ge", "Si", "Ge", "Si", "Si", "Ge", "Si", "Si", "Si", "Si", "Si", "Si", "Si", "Si", "Si", "Sn", "Si", "Si", "Si", "Si", "Si", "Sn", "Si", "Sn", "Si", "Si", "Si", "Si", "Si", "Si", "Si", "Si", "Si", "Si", "Si", "Si", "Si", "Si", "Sn", "Si", "Si", "Si", "Si", "Si", "Si", "Si", "Si", "Sn", "Si", "Si", "Si", "Si", "Si", "Sn", "Si", "Sn", "Si", "Si", "Si", "Si", "Si", "Si", "Si", "Si", "Si", "Si", "Si", "Si", "Si", "Si", "Sn", "Si"], "positions_A": [[0.008, 0.01, 0.976], [7.679, 1.342, 2.925], [1.92, 2.678, 2.946], [1.912, 4.02, 0.976], [0.003, 0.006, 4.86], [0.022, 1.331, 6.802], [1.9, 2.704, 6.78], [1.935, 4.045, 4.859], [7.664, 5.465, 0.977], [0.024, 6.815, 2.923], [1.92, 8.163, 2.923], [1.918, 9.501, 0.983], [0.006, 5.444, 4.86], [7.68, 6.831, 6.805], [1.902, 8.186, 6.807], [1.914, 9.506, 4.855], [3.835, 10.849, 0.996], [3.845, 1.337, 2.922], [5.763, 2.7, 2.922], [5.768, 4.052, 1.004], [3.839, 10.843, 4.841], [3.817, 1.322, 6.806], [5.782, 2.73, 6.806], [5.745, 4.071, 4.832], [3.857, 5.437, 0.999], [3.817, 6.795, 2.946], [5.762, 8.168, 2.926], [5.765, 9.527, 0.957], [3.834, 5.415, 4.839], [3.844, 6.809, 6.78], [5.781, 8.193, 6.804], [5.769, 9.531, 4.882], [0.008, 0.01, 8.758], [7.679, 1.342, 10.708], [1.92, 2.678, 10.728], [1.912, 4.02, 8.758], [0.003, 0.006, 12.643], [0.022, 1.331, 14.584], [1.9, 2.704, 14.563], [1.935, 4.045, 12.641], [7.664, 5.465, 8.759], [0.024, 6.815, 10.705], [1.92, 8.163, 10.705], [1.918, 9.501, 8.765], [0.006, 5.444, 12.643], [7.68, 6.831, 14.588], [1.902, 8.186, 14.589], [1.914, 9.506, 12.638], [3.835, 10.849, 8.779], [3.845, 1.337, 10.704], [5.763, 2.7, 10.705], [5.768, 4.052, 8.786], [3.839, 10.843, 12.623], [3.817, 1.322, 14.588], [5.782, 2.73, 14.588], [5.745, 4.071, 12.614], [3.857, 5.437, 8.781], [3.817, 6.795, 10.729], [5.762, 8.168, 10.708], [5.765, 9.527, 8.739], [3.834, 5.415, 12.622], [3.844, 6.809, 14.563], [5.781, 8.193, 14.586], [5.769, 9.531, 12.664], [0.003, 0.015, 16.585], [7.665, 1.376, 18.523], [1.936, 2.617, 18.435], [1.938, 4.015, 16.598], [7.607, 0.144, 20.534], [7.642, 1.345, 22.588], [1.916, 2.635, 22.673], [1.933, 3.996, 20.525], [7.666, 5.291, 16.701], [7.642, 6.779, 18.509], [1.921, 8.061, 18.442], [1.946, 9.514, 16.591], [7.571, 5.425, 20.404], [0.061, 6.659, 22.583], [2.043, 8.148, 22.687], [1.938, 9.488, 20.545], [3.853, 0.037, 16.603], [3.852, 1.364, 18.527], [5.734, 2.727, 18.543], [5.738, 4.017, 16.585], [3.923, 0.165, 20.525], [3.877, 1.349, 22.591], [5.76, 2.758, 22.569], [5.728, 4.042, 20.533], [3.853, 5.391, 16.587], [3.873, 6.776, 18.526], [5.755, 8.19, 18.532], [5.757, 9.608, 16.697], [3.926, 5.523, 20.544], [3.798, 6.68, 22.595], [5.666, 8.325, 22.545], [5.753, 9.636, 20.399], [0.003, 0.015, 24.569], [7.665, 1.376, 26.507], [1.936, 2.617, 26.419], [1.938, 4.015, 24.582], [7.607, 0.144, 28.519], [7.642, 1.345, 30.573], [1.916, 2.635, 30.658], [1.933, 3.996, 28.509], [7.666, 5.291, 24.686], [7.642, 6.779, 26.494], [1.921, 8.061, 26.426], [1.946, 9.514, 24.576], [7.571, 5.425, 28.389], [0.061, 6.659, 30.568], [2.043, 8.148, 30.671], [1.938, 9.488, 28.53], [3.853, 0.037, 24.587], [3.852, 1.364, 26.511], [5.734, 2.727, 26.527], [5.738, 4.017, 24.569], [3.923, 0.165, 28.509], [3.877, 1.349, 30.575], [5.76, 2.758, 30.554], [5.728, 4.042, 28.517], [3.853, 5.391, 24.572], [3.873, 6.776, 26.511], [5.755, 8.19, 26.516], [5.757, 9.608, 24.681], [3.926, 5.523, 28.528], [3.798, 6.68, 30.579], [5.666, 8.325, 30.529], [5.753, 9.636, 28.383]]}, "superlattice_after_relaxing": {"cell_A": [[7.682, 0.0, 0.0], [0.0, 10.864, 0.0], [0.0, 0.0, 31.534]], "symbols": ["Si", "Si", "Si", "Ge", "Si", "Si", "Si", "Si", "Ge", "Si", "Si", "Si", "Ge", "Si", "Si", "Si", "Si", "Si", "Si", "Si", "Si", "Ge", "Ge", "Si", "Ge", "Si", "Ge", "Si", "Si", "Ge", "Si", "Si", "Si", "Si", "Si", "Ge", "Si", "Si", "Si", "Si", "Ge", "Si", "Si", "Si", "Ge", "Si", "Si", "Si", "Si", "Si", "Si", "Si", "Si", "Ge", "Ge", "Si", "Ge", "Si", "Ge", "Si", "Si", "Ge", "Si", "Si", "Si", "Si", "Si", "Si", "Si", "Si", "Si", "Sn", "Si", "Si", "Si", "Si", "Si", "Sn", "Si", "Sn", "Si", "Si", "Si", "Si", "Si", "Si", "Si", "Si", "Si", "Si", "Si", "Si", "Si", "Si", "Sn", "Si", "Si", "Si", "Si", "Si", "Si", "Si", "Si", "Sn", "Si", "Si", "Si", "Si", "Si", "Sn", "Si", "Sn", "Si", "Si", "Si", "Si", "Si", "Si", "Si", "Si", "Si", "Si", "Si", "Si", "Si", "Si", "Sn", "Si"], "positions_A": [[0.025, 0.037, 0.979], [7.702, 1.345, 2.95], [1.937, 2.672, 3.049], [1.955, 3.924, 1.041], [0.007, -0.013, 4.88], [0.024, 1.319, 6.825], [1.902, 2.697, 6.821], [1.935, 4.064, 4.922], [7.668, 5.289, 1.122], [0.036, 6.797, 2.948], [1.93, 8.165, 2.936], [1.957, 9.531, 1.01], [0.005, 5.459, 4.912], [7.677, 6.822, 6.866], [1.9, 8.171, 6.848], [1.91, 9.477, 4.892], [3.837, 10.946, 1.007], [3.829, 1.33, 2.993], [5.751, 2.662, 2.951], [5.738, 3.964, 1.001], [3.841, 10.799, 4.879], [3.818, 1.308, 6.832], [5.784, 2.723, 6.823], [5.752, 4.07, 4.843], [3.864, 5.404, 0.96], [3.814, 6.775, 2.927], [5.763, 8.145, 2.976], [5.753, 9.659, 1.143], [3.84, 5.417, 4.851], [3.85, 6.802, 6.808], [5.786, 8.184, 6.865], [5.779, 9.499, 4.937], [0.008, 0.005, 8.792], [7.676, 1.329, 10.749], [1.92, 2.659, 10.766], [1.914, 4.005, 8.803], [0.006, 0.006, 12.699], [0.03, 1.339, 14.646], [1.896, 2.749, 14.62], [1.936, 4.031, 12.665], [7.663, 5.449, 8.811], [0.02, 6.809, 10.753], [1.918, 8.156, 10.737], [1.918, 9.494, 8.798], [0.006, 5.425, 12.682], [7.684, 6.804, 14.633], [1.896, 8.176, 14.612], [1.912, 9.497, 12.669], [3.834, 10.843, 8.816], [3.844, 1.323, 10.747], [5.76, 2.688, 10.741], [5.767, 4.035, 8.818], [3.831, 10.843, 12.677], [3.796, 1.324, 14.651], [5.775, 2.719, 14.636], [5.74, 4.056, 12.654], [3.859, 5.427, 8.818], [3.818, 6.79, 10.774], [5.761, 8.172, 10.756], [5.765, 9.525, 8.786], [3.829, 5.405, 12.671], [3.832, 6.778, 14.64], [5.778, 8.151, 14.607], [5.766, 9.529, 12.716], [-0.016, -0.012, 16.587], [7.645, 1.377, 18.498], [1.919, 2.622, 18.326], [1.905, 4.108, 16.534], [7.602, 0.165, 20.514], [7.642, 1.357, 22.564], [1.915, 2.645, 22.632], [1.944, 3.971, 20.454], [7.662, 5.463, 16.556], [7.63, 6.796, 18.482], [1.913, 8.056, 18.43], [1.905, 9.483, 16.567], [7.576, 5.401, 20.346], [0.063, 6.667, 22.514], [2.041, 8.164, 22.646], [1.942, 9.52, 20.508], [3.846, -0.061, 16.598], [3.864, 1.373, 18.453], [5.744, 2.762, 18.513], [5.767, 4.1, 16.586], [3.917, 0.214, 20.481], [3.875, 1.363, 22.562], [5.76, 2.765, 22.55], [5.721, 4.041, 20.518], [3.851, 5.426, 16.62], [3.877, 6.794, 18.543], [5.754, 8.214, 18.482], [5.768, 9.485, 16.523], [3.922, 5.523, 20.534], [3.794, 6.693, 22.568], [5.666, 8.337, 22.477], [5.74, 9.677, 20.338], [0.002, 0.024, 24.536], [7.67, 1.389, 26.467], [1.937, 2.639, 26.386], [1.937, 4.029, 24.538], [7.603, 0.143, 28.463], [7.634, 1.332, 30.514], [1.92, 2.585, 30.602], [1.937, 4.013, 28.491], [7.668, 5.309, 24.631], [7.647, 6.785, 26.447], [1.923, 8.071, 26.396], [1.943, 9.522, 24.543], [7.571, 5.439, 28.349], [0.044, 6.687, 30.525], [2.043, 8.152, 30.656], [1.938, 9.493, 28.508], [3.851, 0.041, 24.548], [3.85, 1.376, 26.466], [5.737, 2.735, 26.49], [5.741, 4.032, 24.538], [3.93, 0.162, 28.454], [3.895, 1.341, 30.516], [5.767, 2.763, 30.507], [5.732, 4.052, 28.476], [3.853, 5.401, 24.534], [3.873, 6.784, 26.463], [5.758, 8.189, 26.468], [5.758, 9.611, 24.631], [3.936, 5.536, 28.475], [3.815, 6.717, 30.501], [5.669, 8.382, 30.522], [5.755, 9.635, 28.333]]}, "run_times": ["r²SCAN+rVV10 relaxation of a strained layer in VASP, 2 runs (32 atoms): 1,089 to 1,445 s each on 16 vCPUs (AMD EPYC).", "r²SCAN and HSE06 levels of a strained layer in VASP, 2 runs (32 atoms): 1,023 to 1,033 s each on 16 vCPUs (AMD EPYC).", "r²SCAN levels of a strained layer, without and with spin–orbit coupling, in VASP, 2 runs (32 atoms): 288 to 326 s each on 16 vCPUs (AMD EPYC).", "r²SCAN relaxation of the superlattice in VASP (128 atoms): 897 s on 60 vCPUs (Intel Xeon)."]}